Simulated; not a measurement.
{"formula": "La2SbP", "space_group": "P4/mmm", "property": "Mössbauer parameters", "of": {"nucleus": "121Sb"}, "method": {"name": "r²SCAN+rVV10", "program": "dft", "known_error": "In our tests its isomer shifts missed 16 measured ones by 0.5 mm/s on average, and its quadrupole couplings missed 83 measured ones of various elements, three of them Sb's, by 10% in the median."}, "notes": ["The parameters are for atoms at rest. Velocities are for the γ ray of 37.13 keV. The coupling is eQVzz, for the ground level's tabulated quadrupole moment Q of −543 mb (Stone, IAEA, INDC(NDS)-0833, 2021).", "The isomer shift is against InSb, from the density at the nucleus by a straight line that is fitted to the measured shifts of 16 sites. In our tests that line put InSb itself at +0.47 mm/s, and not at zero. How well it ranks similar crystals hasn't been tested.", "Spin–orbit coupling is left out, which can move the gradients at and beside Sb. In our tests it moved some heavy elements' by next to nothing, and Bi's in Bi₂Se₃ by over half."], "caution": "The crystal's structure or ground state is in some doubt; see the notes after the results.", "structure": {"cell": {"a": 4.459, "c": 6.315}, "sites": [["La", "1a", 0, 0, 0], ["La", "1d", 0.5, 0.5, 0.5], ["Sb", "1b", 0, 0, 0.5], ["P", "1c", 0.5, 0.5, 0]], "relaxed_in": "r²SCAN+rVV10", "starting_structure": "a calculated one from the Alexandria database"}, "values": {"sites": {"Sb": {"isomer_shift_mm_per_s": 0.95, "quadrupole_coupling_mm_per_s": 0.46, "Vzz_1e21_V_per_m2": -1.04, "asymmetry": 0, "Vzz_axis": "along c (towards a neighbouring La)"}}}, "ground_state": {"method": "r²SCAN+rVV10", "program": "dft", "energy_above_hull_meV_per_atom": 93, "magnetic_order": "none"}, "notes_on_the_results": {"notes": ["By Löwdin's projections, Sb's valence shell holds 1.50 s and 3.87 p electrons, of which the p orbital along the axis of Vzz holds 1.30 electrons, and the two across it 1.28 each on average. These counts move charge from anions to cations, so they compare only between sites with like neighbours, and to about 0.03 electron. In our tests an imbalance of under 0.2 electron followed the gradient poorly. In a few test crystals an s electron was worth about −19 mm/s of shift, and a p electron +1.", "The remaining notes are on the crystal's structure and ground state.", "The ground state's bands, in r²SCAN+rVV10, touch or overlap only slightly, and that functional can close a real gap."]}, "run_times": {"this_property": ["r²SCAN+rVV10 single point with electric field gradients, 2 runs (4 atoms): 4 s (2,916 k-points) and 7 s (7,776 k-points) on 16 vCPUs (AMD EPYC).", "r²SCAN+rVV10 single point (4 atoms, 1,694 k-points): 71 s on 4 vCPUs (Intel Xeon).", "Together these used 7.7 vCPU-minutes."]}}